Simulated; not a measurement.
{"formula": "CaCuP2O7", "space_group": "P2_1/c", "property": "relaxed structure and ground state", "method": {"name": "PBE0", "program": "dft", "in_general": "The crystal is relaxed with density functional theory in a plane-wave PAW code, using PBE0, a hybrid functional with a quarter of exact exchange, with spin. DFT starts from a learned potential's guess (PET-MAD or PET-OMat) where that lies near the starting structure, and from the starting structure too where the guess goes far. A few collinear magnetic orders are tried wherever a moment survives, and the relaxation keeps the starting symmetry unless such an order lowers it. All this is at 0 K, for perfectly ordered crystals, without zero-point energy, spin–orbit coupling, a Hubbard U or long-range dispersion forces. Here r²SCAN relaxes each crystal first and searches its magnetic orders. PBE0 then relaxes it again on a coarser k-mesh, and its energy is corrected to the usual mesh by the change that r²SCAN shows between the two. In HSE06, where we tested it, that leaves an error of about 2 meV per atom in an insulator, and up to 20 in a metal. Where both functionals give a crystal no moments and a gap of over 0.15 eV, and r²SCAN shows that the coarser mesh displaces its structure, that is corrected in the same way."}, "structure": {"cell": {"a": 5.244, "b": 8.075, "c": 13.337, "beta": 111.1}, "sites": [["Ca", "4e", 0.0166, 0.1817, 0.2274], ["Cu", "4e", 0.3157, 0.6405, 0.6104], ["P", "4e", 0.3259, 0.2029, 0.0168], ["P", "4e", 0.4162, 0.0275, 0.6672], ["O", "4e", 0.1135, 0.1923, 0.9057], ["O", "4e", 0.1868, 0.0434, 0.7099], ["O", "4e", 0.251, 0.1015, 0.0995], ["O", "4e", 0.3162, 0.1067, 0.5505], ["O", "4e", 0.3261, 0.6205, 0.7639], ["O", "4e", 0.3796, 0.6663, 0.4734], ["O", "4e", 0.4975, 0.6491, 0.1558]], "relaxed_in": "PBE0", "starting_structure": "a measured one from the Crystallography Open Database", "before_relaxation": {"space_group": "P2_1/c", "cell": {"a": 5.21, "b": 8.057, "c": 13.285, "beta": 111.73}, "sites": [["Ca", "4e", 0.0114, 0.1772, 0.2236], ["Cu", "4e", 0.3122, 0.6406, 0.6102], ["P", "4e", 0.3276, 0.202, 0.016], ["P", "4e", 0.4125, 0.028, 0.6648], ["O", "4e", 0.1157, 0.1867, 0.9033], ["O", "4e", 0.1818, 0.045, 0.7071], ["O", "4e", 0.2519, 0.1021, 0.0995], ["O", "4e", 0.3106, 0.1067, 0.5465], ["O", "4e", 0.3269, 0.6207, 0.7653], ["O", "4e", 0.3735, 0.6662, 0.4715], ["O", "4e", 0.4934, 0.6492, 0.1542]]}}, "values": {"volume_Å3_per_atom": 11.97, "density_g_per_cm3": 3.5, "formation_energy_eV_per_atom": -2.358, "band_gap_eV": 5.06, "least_direct_gap_eV": 5.06, "magnetic_order": "antiferromagnetic", "net_spin_moment_μB_per_formula_unit": 0.0, "largest_atomic_spin_moment_μB": 0.79}, "measured": ["Measured at an unlisted temperature: a = 5.210 Å, b = 8.057 Å, c = 13.285 Å and β = 111.73° (Riou and Goreaud, Acta Crystallographica C, 1990; COD 1001428). The relaxed volume is 1.7% larger. In the measured cell, the relaxed fractional coordinates put every atom within 0.06 Å of its measured place."], "notes_on_the_results": {"notes": ["Relaxed CaCuP₂O₇: space group P2_1/c, 44 atoms in the primitive cell, 11.97 Å³ per atom, 3.50 g/cm³", "Neighbours: Ca has 8 O at 2.40 to 2.87 Å [1 more O at 3.45 Å]. Cu has 5 O at 1.94 to 2.22 Å [distorted CuO₅ square pyramid]. P1 and P2 have 4 O at 1.50 to 1.61 Å. O1 has 1 P at 1.50 Å, 1 Cu at 2.22 Å and 1 Ca at 2.47 Å. O2 has 1 P at 1.51 Å and 2 Ca at 2.40 and 2.43 Å. O3, O6 and O7 have 1 P at 1.51 to 1.53 Å, 1 Cu at 1.94 to 1.98 Å (P–O–Cu 116 to 137°) and 1 Ca at 2.48 to 2.74 Å. O4 has 2 P at 1.59 and 1.61 Å (129° apart). O5 has 1 P at 1.53 Å, 1 Cu at 2.03 Å (P–O–Cu 110°) and 2 Ca at 2.44 and 2.87 Å. The shortest Ca–Cu distance is 3.53 Å.", "Formation energy: −2.358 eV per atom, from fcc Ca (space group Fm-3m), fcc Cu (space group Fm-3m), black P (space group Cmce; measured enthalpies usually start from red P or else from white P, which lies higher) and O₂ molecules.", "Magnetism: undecided, since PBE0 can't rank its best parallel and opposed orders. The results here are for the one that is antiferromagnetic, with no net moment. Spins are parallel out to 5.24 Å, and opposed in all of the Cu–Cu pairs at 5.36 Å and in none at 6.81 Å. The spins form (001) layers 2.8 to 3.5 Å apart, two up and two down. The moments within atomic spheres, whose radii are about 0.4 of each atom's shortest bond and so grow with it, are Cu ±0.79, O3 ±0.04, O5 ±0.04, O6 ±0.04, O7 ±0.04 μB. r²SCAN searched the magnetic orders from six collinear starts, and its best with opposed spins was then relaxed in PBE0, as were parallel spins. In PBE0 it lies 0.3 meV per Cu below them, which is too little to rank them. The order that can't be ranked against this one has a net moment. In r²SCAN itself, the best order with opposed spins lies 0.8 meV per Cu below parallel spins.", "r²SCAN had relaxed the crystal to 11.77 Å³ per atom.", "Band gap (PBE0): 5.06 eV, direct, at the zone-boundary point k = (0.5, 0.5, −0.5). The conduction bands are as low at the zone-boundary point k = (0.5, 0, −0.5), to within 0.01 eV. On this structure r²SCAN's gap is 1.53 eV, and direct. Here k is in the reciprocal axes of the conventional cell."]}, "run_times": {"this_calculation": ["The learned potential PET-MAD, first guess at the structure, which DFT may not use (44 atoms): 16 s on 4 vCPUs (Intel Xeon).", "r²SCAN single point, 13 runs (44 atoms, spin-polarised): from 6 s (12 k-points, light settings) to 89 s (72 k-points) on 16 vCPUs, summing to 5.8 min.", "r²SCAN single point (44 atoms, 12 k-points, light settings): 18 s on 4 vCPUs (Intel Xeon).", "r²SCAN relaxation (44 atoms, 24 k-points, spin-polarised, 8 steps): 23 s on 16 vCPUs (AMD EPYC).", "PBE0 single point, 2 runs (44 atoms, 18 k-points, spin-polarised): 72 to 87 s each on 32 vCPUs (AMD EPYC).", "PBE0 single point (44 atoms, 16 k-points, spin-polarised): 2.2 min on 16 vCPUs (Intel Xeon).", "PBEsol+U single point, 4 runs (44 atoms, 6 k-points, spin-polarised): 21 to 33 s each on 4 vCPUs (Intel Xeon), summing to 1.8 min.", "PBEsol+U search for the lowest filling of the orbitals, 2 runs (44 atoms, 6 k-points, spin-polarised, light settings): 47 s to 6.6 min each on 4 vCPUs (Intel Xeon).", "PBE0 single point, 2 runs (44 atoms, 18 k-points, spin-polarised): 3.7 to 8.3 min each on 32 vCPUs (AMD EPYC).", "PBE0 relaxation, 2 runs (44 atoms, 18 k-points, spin-polarised, 6 steps): 2.9 to 3.8 min each on 32 vCPUs (AMD EPYC).", "r²SCAN single point with band energies, 2 runs (44 atoms, 72 k-points, spin-polarised): 1.9 min (bands at 46 k-points) and 1.9 min (bands at 73 k-points) on 16 vCPUs (AMD EPYC).", "Together these used 15 vCPU-hours."]}}